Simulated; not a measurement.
{"formula": "CaSb2F12", "space_group": "C2", "property": "band gap", "method": {"name": "HSE06, without phonons or spin–orbit coupling, but for the values that name the coupling", "program": "dft"}, "notes": ["The change that spin–orbit coupling makes to the gap is from HSE06 made self-consistent with it.", "Coordinates of k are in the reciprocal axes of the conventional cell."], "caution": "The crystal's structure or ground state is in some doubt; see the notes after the results.", "values": {"band_gap_eV": 7.25, "gap_type": "indirect", "valence_top_at": "zone-boundary point k = (0, 1, 0)", "conduction_bottom_at": "Γ", "least_direct_gap_eV": 7.31, "least_direct_gap_at": "Γ", "band_gap_with_spin_orbit_eV": 7.26, "least_direct_gap_with_spin_orbit_eV": 7.3}, "structure": {"cell": {"a": 5.096, "b": 8.771, "c": 9.594, "beta": 100.69}, "sites": [["Ca", "2a", 0, 0, 0], ["Sb", "4c", 0.0962, 0.6661, 0.2765], ["F", "4c", 0.0956, 0.5188, 0.8573], ["F", "4c", 0.0995, 0.8121, 0.8574], ["F", "4c", 0.1589, 0.1678, 0.8576], ["F", "4c", 0.1881, 0.6643, 0.6269], ["F", "4c", 0.21, 0.0076, 0.6267], ["F", "4c", 0.2154, 0.3262, 0.6263]], "relaxed_in": "r²SCAN+rVV10", "starting_structure": "a guess, made by putting other elements into another crystal's structure, and relaxing or resizing it with learned potentials"}, "ground_state": {"method": "r²SCAN+rVV10", "program": "dft", "energy_above_hull_meV_per_atom": 7, "band_gap_eV": 5.71, "band_gap_with_spin_orbit_eV": 5.72, "magnetic_order": "none"}, "notes_on_the_results": {"notes": ["The remaining notes are on the crystal's structure and ground state.", "The crystal's relaxation began in space group P1 with 15 atoms in the primitive cell, and ended within 0.03 Å of the higher symmetry of space group C2.", "The crystal lies 7 meV per atom above another structure of this formula, one built by analogy with a form of MnSb₂F₁₂, in space group P-1."], "on_the_method": {"known_error": "In our tests on 19 halides to which it gave over 6 eV, HSE06 was 2 eV narrower than the measured gap on average."}}, "run_times": {"this_property": ["HSE06 single point with band energies, 2 runs (15 atoms): 23 s (24 k-points, bands at 2 k-points) and 24 s (32 k-points, bands at 6 k-points) on 16 vCPUs (AMD EPYC).", "HSE06+SOC single point with band energies (15 atoms, 24 k-points, bands at 2 k-points): 2.4 min on 16 vCPUs (AMD EPYC).", "Together these used 50 vCPU-minutes."]}}